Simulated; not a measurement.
{"formula": "K2SrHgCl6", "space_group": "R3", "property": "relaxed structure and formation energy", "method": {"name": "r²SCAN+rVV10", "program": "dft"}, "notes": ["A learned potential took the relaxation's first steps, and DFT finished it. No distortion of lower symmetry was looked for, except any that an order of spins or orbitals brings, so the crystal may be unstable against one.", "The values with spin–orbit coupling rest on a further run, with no atom moved. All the others leave it out.", "The hull is built from a list of measured and predicted phases of these elements, in the same method. Most of those were relaxed by a learned potential and then loosely by DFT, which in a few left the potential's cell as it was.", "A label such as K1 counts that element's sites, in the structure's order.", "The formation energy is relative to bcc K, fcc Sr (ferromagnetic in r²SCAN+rVV10, unlike the real metal; the moments lower that metal by about 8 meV per Sr atom), solid Hg and Cl₂ molecules.", "Our list of phases has no other structure of this formula, so none was compared.", "The gap of a halide in r²SCAN+rVV10 is typically 25 to 35% too narrow, by our tests."], "values": {"formation_energy_eV_per_atom": -2.009, "energy_above_hull_meV_per_atom": 64, "cohesive_energy_eV_per_atom": 3.25, "band_gap_eV": 3.43, "gap_is_direct": false, "least_direct_gap_eV": 3.64, "density_g_per_cm3": 3.21, "volume_Å3_per_atom": 29.99, "magnetic_order": "none", "formation_energy_with_spin_orbit_eV_per_atom": -2.004, "band_gap_with_spin_orbit_eV": 3.39, "least_direct_gap_with_spin_orbit_eV": 3.6, "dimensions_of_bonding": 3, "is_polar": true, "nearest_neighbours_Å": {"Hg–Cl": 2.65, "Sr–Cl": 2.83, "K–Cl": 3.06}, "neighbours": {"K1": "6 Cl (3 at 3.10 and 3 at 3.22 Å)", "K2": "6 Cl (3 at 3.06 and 3 at 3.30 Å)", "Sr": "6 Cl (3 at 2.83 and 3 at 2.89 Å) [SrCl₆ octahedron, angles 87 to 98°]", "Hg": "6 Cl (3 at 2.65 and 3 at 2.71 Å) [HgCl₆ octahedron, angles 86 to 97°]", "Cl1": "1 Hg at 2.65 Å, 1 Sr at 2.89 Å and 2 K at 3.10 and 3.30 Å", "Cl2": "1 Hg at 2.71 Å, 1 Sr at 2.83 Å and 2 K at 3.06 and 3.22 Å"}, "lowest_mixture_of_other_formulas": [{"formula": "KHgCl3", "space_group": "Pnma", "share_of_atoms": 0.417, "formation_energy_eV_per_atom": -1.458, "structure_is_by_analogy": true}, {"formula": "KSr2Cl5", "space_group": "P2_1/c", "share_of_atoms": 0.4, "formation_energy_eV_per_atom": -2.785, "structure_is_from": "the Materials Project"}, {"formula": "K4HgCl6", "space_group": "R-3c", "share_of_atoms": 0.183, "formation_energy_eV_per_atom": -1.914, "structure_is_by_analogy": true}], "energy_above_that_mixture_meV_per_atom": 64}, "structure": {"cell": {"a": 7.513, "c": 18.407}, "sites": [["K", "3a", 0, 0, 0], ["K", "3a", 0, 0, 0.4978], ["Sr", "3a", 0, 0, 0.7224], ["Hg", "3a", 0, 0, 0.2218], ["Cl", "9b", 0.0684, 0.3336, 0.2936], ["Cl", "9b", 0.0791, 0.7188, 0.7978]], "relaxed_in": "r²SCAN+rVV10", "before_relaxation": {"source": "a calculated one from the Alexandria database", "space_group": "R3", "cell": {"a": 7.597, "c": 19.06}, "sites": [["K", "3a", 0, 0, 0], ["K", "3a", 0, 0, 0.4983], ["Sr", "3a", 0, 0, 0.7192], ["Hg", "3a", 0, 0, 0.2187], ["Cl", "9b", 0.0704, 0.3344, 0.2907], ["Cl", "9b", 0.0799, 0.7216, 0.795]]}}, "notes_on_the_results": {"notes": ["Through its 6 Cl, Sr shares corners with 6 Hg. Through its 6 Cl, Hg shares corners with 6 Sr. That count leaves out K.", "No moments survive from a start with parallel spins.", "The band gap is indirect, from the zone-boundary point k = (0.5, 0, 0.5) to Γ. The least direct gap lies at Γ. Here k is in the reciprocal axes of the conventional cell."], "on_the_method": {"known_error": "On compounds with a large volume per atom in our tests, it missed measured formation enthalpies by 0.06 eV per atom and volumes by 1.7% on average. Its competing phases and elements may have used any of our builds. Put on one zero, their energies agreed within 0.13 meV per atom in nine of ten, but about one magnetic run in fifty ended in another state."}}, "run_times": {"relaxation_and_ground_state": ["The learned potential PET-MAD, first guess at the structure, which DFT may not use (10 atoms): 18 s on 4 vCPUs (AMD EPYC).", "r²SCAN+rVV10 single point, 3 runs (10 atoms): from 12 s (3×3×3 k-mesh) to 29 s (5×5×5 k-mesh) on 4 vCPUs (Intel Xeon), summing to 56 s.", "r²SCAN+rVV10 relaxation (10 atoms, 3×3×3 k-mesh, 5 steps): 17 s on 4 vCPUs (Intel Xeon).", "r²SCAN+rVV10 single point with band energies, 2 runs (10 atoms, 3×3×3 k-mesh): 9 s (bands at 10 k-points) and 19 s (bands at 41 k-points) on 4 vCPUs (Intel Xeon).", "r²SCAN+rVV10+SOC single point with band energies (10 atoms, 3×3×3 k-mesh, bands at 8 k-points): 10 s on 16 vCPUs (Intel Xeon).", "Together these used 11 vCPU-minutes."]}}